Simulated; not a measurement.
{"formula": "Hg3PaSe2F6", "space_group": "C2/m", "property": "effective masses", "method": {"name": "r²SCAN+rVV10 without spin–orbit coupling or phonons, as the bare bands' conductivity masses, averaged over each edge's carriers at 300 K", "program": "The DFT code and BoltzTraP2 26.3.1"}, "notes": ["The layers lie in the ab plane.", "A carrier's mass is the harmonic mean over directions.", "The distance to the next band is the least at one k-point, among the states within 0.1 eV of the edge.", "The moments are held in their order, which a real crystal may have lost at 300 K. Another order, even of nearly the same energy, can halve or double a heavy mass.", "In reality an actinide's 5f bands are much changed by spin–orbit coupling and by correlation, which are left out, so the figures for any edge that is made of them are only a rough guide.", "The remaining notes are on the crystal's structure and ground state.", "Few compounds of Pa have been made, so a missing competing phase is likelier than usual.", "r²SCAN+rVV10 can choose the wrong magnetic order, or give one to a crystal that really has none."], "caution": "Some of these results are doubtful; see the notes after them.", "structure": {"cell": {"a": 14.848, "b": 7.778, "c": 4.046, "beta": 97.69}, "sites": [["Hg", "2a", 0, 0, 0], ["Hg", "4e", 0.25, 0.25, 0], ["Pa", "2d", 0, 0.5, 0.5], ["Se", "4i", 0.1879, 0, 0.281], ["F", "4i", 0.4186, 0, 0.9537], ["F", "8j", 0.0892, 0.2896, 0.5545]], "relaxed_in": "r²SCAN+rVV10", "starting_structure": "a calculated one from the Alexandria database"}, "values": {"electron_mass_mₑ": 7.5, "electron_masses_by_direction_mₑ": {"at 4° from the normal to the ab plane": 3.1, "at 4° from a": 23, "along b": 27}, "electron_mass_within_layers_mₑ": 24, "electron_density_of_states_mass_mₑ": 6.0, "effective_density_of_conduction_states_at_300_K_per_cm3": 3.7e+20, "distance_to_the_next_conduction_band_of_its_spin_eV": 0.09, "hole_mass_mₑ": 5.2, "hole_masses_by_direction_mₑ": {"at 27° from the normal to the ab plane": 3.9, "along b": 4.4, "at 13° from [10−1]": 10}, "hole_mass_within_layers_mₑ": 5.6, "hole_density_of_states_mass_mₑ": 8.1, "effective_density_of_valence_states_at_300_K_per_cm3": 5.8e+20, "distance_to_the_next_valence_band_of_its_spin_eV": 1.42}, "ground_state": {"method": "r²SCAN+rVV10", "program": "dft", "energy_above_hull_meV_per_atom": 35, "magnetic_order": "antiferromagnetic"}, "notes_on_the_results": {"notes": ["The gap of these bands, 0.27 eV, is well under HSE06's, 0.85, so their edges may be other states than the real ones, or have other shapes.", "The magnetic cell is twice as large as the crystal's primitive cell. That folds the bands, so the next band can be the same one, brought from another wavevector.", "The remaining notes are on the crystal's structure and ground state.", "The ground state's band edges weren't searched for again with spin–orbit coupling, so its gap with that may be too wide.", "In r²SCAN+rVV10, a gap as narrow as this crystal's is often half the real one, or less."], "on_the_method": {"known_error": "We have no test on magnets or on bands as narrow as its electrons' and holes', whose masses depend strongly on the functional, and whose real carriers often hop as small polarons."}}, "run_times": {"this_property": ["r²SCAN+rVV10 single point with band energies, 6 runs (24 atoms, 240 k-points, spin-polarised): from 70 s (bands at 160 k-points) to 4.0 min (bands at 320 k-points) on 16 vCPUs, summing to 14 min.", "BoltzTraP2, band interpolation and Boltzmann transport (24 atoms, 8 bands, 428 irreducible k-points): 4 s on 4 vCPUs (AMD EPYC).", "Together these used 3.9 vCPU-hours."]}}